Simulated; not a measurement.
{"formula": "NbSbO4", "space_group": "Cm", "property": "refractive index and optical absorption", "method": {"name": "r²SCAN by independent particles, moved to HSE06's gap, without excitons, local fields, phonons or spin–orbit coupling", "program": "dft", "known_error": "In our tests on 54 crystals with direct gaps over 1.2 eV, it missed the refractive index measured below the gap by 3% on average, while Abbe numbers were about a quarter too high, and absorption near the edge was often only half the measured."}, "notes": ["If p, d or f levels of Sb form a band edge, spin–orbit coupling mixes them, which can brighten a weak or forbidden transition, though not one that parity forbids, and can shrink the spread between polarisations.", "The onsets share the error of HSE06's gap. In our tests on 25 oxides of early transition metals to which it gave 2 to 4 eV, HSE06 missed the measured gap, mostly an edge of absorption, by 0.4 eV on average, and was usually too wide.", "Coordinates of k are in the reciprocal axes of the conventional cell.", "The remaining notes are on the crystal's structure and ground state.", "The gap in r²SCAN is typically 20 to 30% too narrow, by our tests."], "structure": {"cell": {"a": 11.539, "b": 3.87, "c": 4.136, "beta": 93.16}, "sites": [["Nb", "2a", 0, 0, 0], ["Sb", "2a", 0.2919, 0, 0.6607], ["O", "2a", -0.0001, 0, 0.4308], ["O", "2a", 0.1609, 0, 0.9525], ["O", "2a", 0.4581, 0, 0.9196], ["O", "2a", 0.8236, 0, 0.8555]], "relaxed_in": "r²SCAN", "starting_structure": "a calculated one from the Alexandria database"}, "values": {"refractive_index_at_long_wavelengths": 2.11, "electronic_permittivity": 4.47, "refractive_index_at_589_nm": 2.18, "refractive_index_at_589_nm_by_polarisation": {"along c": 2.13, "along b": 2.16, "perpendicular to the bc plane": 2.25}, "birefringence_at_long_wavelengths": 0.096, "birefringence_at_589_nm": 0.111, "abbe_number": 24, "onset_of_direct_absorption_at_1_per_μm_eV": 4.44, "onset_above_band_gap_eV": 0.86, "onset_of_direct_absorption_at_10_per_μm_eV": 4.5, "direct_absorption_at_589_nm_per_μm": 0, "efficiency_of_an_ideal_solar_cell_0.5_μm_thick_by_direct_absorption_percent": 0.0}, "measured": ["Measured on SbNbO4 (stibiocolumbite, Pna21): refractive index 2.4588 (at 589 nm, greatest principal value, natural mineral, may contain Ta).", "Measured on SbNbO4 (stibiocolumbite, Pna21): refractive index 2.3977 (single crystal, at 589 nm, least principal value).", "Measured on SbNbO4 (stibiocolumbite, Pna21): refractive index 2.46 (at 589 nm, greatest principal value).", "Measured on SbNbO4 (stibiocolumbite, Pna21): refractive index 2.4588 (single crystal, at 589 nm, greatest principal value).", "Measured on SbNbO4 (stibiocolumbite, Pna21): refractive index 2.3977 (at 589 nm, least principal value, natural mineral, may contain Ta).", "Measured on SbNbO4 (stibiocolumbite, Pna21): refractive index 2.419 (single crystal, at 589 nm, middle principal value)."], "ground_state": {"method": "r²SCAN", "program": "dft", "energy_above_hull_meV_per_atom": 66, "magnetic_order": "none"}, "notes_on_the_results": {"notes": ["Every transition is moved up by 0.87 eV, which makes the least direct gap 4.31 eV, as in HSE06. The band gap in HSE06 is 3.57 eV, and without phonons nothing is absorbed between the two.", "The transition across r²SCAN's least direct gap, at the zone-boundary point k = (1, 0, 0), is weak: its Kane energy 2|p|²/m is 0.20 eV, as a mean over polarisations. The first transition at that point whose mean Kane energy is 1 eV or more lies 1.57 eV higher.", "Some polarisation reaches 1 per μm at 4.36 eV, and at 4.53 eV all of them do, a spread of 0.17 eV. The first polarisation lies along b and the last at 26° from c, 90° apart.", "Up to 11 eV, the mean ε₂, smoothed by 0.1 eV, has peaks of 1.9 at 4.8 eV, 7.8 at 6.5 eV and 5.6 at 8.9 eV.", "The remaining notes are on the crystal's structure and ground state.", "The crystal lies 66 meV per atom above another structure of this formula, a measured one (COD 1530606) in space group Pna2_1."]}, "run_times": {"this_property": ["HSE06 single point with band energies (6 atoms, 100 k-points, bands at 5 k-points): 13 s on 16 vCPUs (AMD EPYC).", "r²SCAN single point with independent-particle optics (6 atoms, 200 k-points, 100-point k-mesh for the optics, 51 bands, k·p interpolation between the k-points): 28 s on 4 vCPUs (AMD EPYC).", "r²SCAN single point with independent-particle optics (6 atoms, 200 k-points, 1 k-point for the optics, 16 empty bands): 18 s on 4 vCPUs (AMD EPYC).", "Together these used 6.5 vCPU-minutes."]}}